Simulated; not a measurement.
{"formula": "BaBON", "space_group": "P2_1/c", "property": "spin–orbit splittings at the band edges", "method": {"name": "r²SCAN with spin–orbit coupling", "program": "dft", "known_error": "In our tests on 11 semiconductors with no atom heavier than tellurium, r²SCAN's split-off energies were typically 5% under the measured ones (in Carrier and Wei, arXiv:cond-mat/0403409), while its gaps are usually too narrow, and its spin splittings have had only one test against measurement (Sakano et al., arXiv:1205.3005)."}, "notes": ["The bands, and so the gap, were made self-consistent with spin–orbit coupling, with no atom moved.", "The crystal has an inversion, which with time reversal keeps every level twofold, so no band's spins are split.", "The remaining notes are on the crystal's structure and ground state.", "The gap in r²SCAN is typically 20 to 30% too narrow, by our tests."], "values": {"r²SCAN_gap_without_the_coupling_eV": 3.2, "r²SCAN_gap_with_the_coupling_eV": 3.2, "valence_top_at": "Γ", "conduction_bottom_at": "Γ", "valence_spin_splitting_meV": 0, "valence_spin_splitting_coefficient_α_eV_Å": 0, "conduction_spin_splitting_meV": 0, "conduction_spin_splitting_coefficient_α_eV_Å": 0}, "structure": {"cell": {"a": 6.846, "b": 8.213, "c": 14.41, "beta": 117.88}, "sites": [["Ba", "4e", 0.1985, 0.1243, 0.3181], ["Ba", "4e", 0.2596, 0.1343, 0.6051], ["Ba", "4e", 0.2633, 0.6112, 0.6091], ["B", "4e", 0.1783, 0.0238, 0.8866], ["B", "4e", 0.1867, 0.7264, 0.893], ["B", "4e", 0.3392, 0.6279, 0.2927], ["O", "4e", 0.1733, 0.1597, 0.9441], ["O", "4e", 0.1896, 0.5948, 0.9565], ["O", "4e", 0.4747, 0.6291, 0.2422], ["N", "4e", 0.0756, 0.6252, 0.4001], ["N", "4e", 0.2766, 0.0305, 0.816], ["N", "4e", 0.288, 0.7156, 0.8238]], "relaxed_in": "r²SCAN", "starting_structure": "a guess, made by putting other elements into another crystal's structure, and relaxing or resizing it with learned potentials"}, "ground_state": {"method": "r²SCAN", "program": "dft", "energy_above_hull_meV_per_atom": 0, "magnetic_order": "none"}, "notes_on_the_results": {"notes": ["Without the coupling, neither edge is a threefold level that lies clear of the other bands, so no split-off energy is given."]}, "run_times": {"this_property": ["r²SCAN+SOC single point with band energies (48 atoms, 18 k-points, with a search for the band edges over many further k-points): 61 s on 16 vCPUs (AMD EPYC)."]}}